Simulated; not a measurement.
{"formula": "SmCoH6", "space_group": "R-3m", "property": "refractive index and optical absorption", "method": {"name": "r²SCAN by independent particles, moved to HSE06's gap, without excitons, local fields, phonons or spin–orbit coupling", "program": "our DFT code"}, "notes": ["The 4f electrons of Sm are held in the core, so every transition from or to them is missing, and the real crystal can absorb light below these onsets.", "The onsets share the error of HSE06's gap. In our tests on eight compounds of Cr, Fe, Co or Ni without moments, HSE06's gap was always wider than the measured one, by 0.5 to 2.3 eV, about as much as it lay above plain r²SCAN's.", "Coordinates of k are in the reciprocal axes of the conventional cell.", "The remaining notes are on the crystal's structure and ground state.", "Sm is calculated as trivalent, with its 4f electrons held in the core, so their moment and levels are left out. Its PAW file is pslibrary's, regenerated with an added f projector that was set by agreement with VASP.", "Sm's empty 4f level may really lie below the conduction band, and narrow the gap.", "The gap in r²SCAN is usually too narrow, unless a real 4f level lies inside it."], "caution": "Some of these results are doubtful; see the notes after them.", "values": {"refractive_index_at_long_wavelengths": 2.44, "electronic_permittivity": 5.97, "refractive_index_at_589_nm": 2.56, "refractive_index_at_589_nm_by_polarisation": {"across c": 2.54, "along c": 2.62}, "birefringence_at_long_wavelengths": 0.061, "birefringence_at_589_nm": 0.077, "abbe_number": 16, "onset_of_direct_absorption_at_1_per_μm_eV": 3.57, "onset_above_band_gap_eV": 0.97, "onset_of_direct_absorption_at_10_per_μm_eV": 3.92, "direct_absorption_at_589_nm_per_μm": 0, "efficiency_of_an_ideal_solar_cell_0.5_μm_thick_by_direct_absorption_percent": 0.7}, "structure": {"cell": {"a": 4.376, "c": 11.156}, "sites": [["Sm", "3a", 0, 0, 0], ["Co", "3b", 0, 0, 0.5], ["H", "18h", 0.1671, 0.8329, 0.2407]], "relaxed_in": "r²SCAN", "starting_structure": "a calculated one from the Alexandria database"}, "ground_state": {"method": "r²SCAN", "program": "our DFT code", "energy_above_hull_meV_per_atom": 0, "magnetic_order_without_4f_moments": "none"}, "notes_on_the_results": {"notes": ["The shift to HSE06's gap, of 1.31 eV, is probably set by d or f levels. It would then be false for the other transitions, and this spectrum far from the real one.", "Every transition is moved up by 1.31 eV, which makes the least direct gap 3.57 eV, as in HSE06. The band gap in HSE06 is 2.60 eV, and without phonons nothing is absorbed between the two.", "The transition across r²SCAN's least direct gap, at a point near k = (0, 0.42, 0.83), is weak: its Kane energy 2|p|²/m is 0.17 eV, as a mean over polarisations (0.18 across c and 0.14 along c). The first transition at that point whose mean Kane energy is 1 eV or more lies 0.73 eV higher.", "Up to 11 eV, the mean ε₂, smoothed by 0.1 eV, has peaks of 6.8 at 4.6 eV, 7.5 at 6.3 eV and 7.8 at 7.2 eV.", "Sunlight (AM1.5G) offers 5.0 mA/cm² above the band gap of 2.60 eV, of which a film 500 nm thick on a mirror, with no reflection at its front, absorbs 0.3 by direct transitions. With only the radiative loss of a perfect absorber with that gap, a film's efficiency would be 0.7%. With so indirect a gap a real film also absorbs with a phonon's help, as silicon does, and could be far more efficient.", "If this gap lies between the filled and the empty d levels of Co, HSE06 may overstate it, since in pyrite it sets such levels over 1 eV farther apart than GW does (Zhang and Jiang, 2021, Front. Chem. 9, 747972). The onsets would then be too high, and the index too low."], "on_the_method": {"known_error": "In our test on pyrite, in which so large a shift was set by d levels, this method put the edge of absorption over 1 eV too high."}}, "run_times": {"this_property": ["Our DFT code, HSE06 single point with band energies (8 atoms, 200 k-points, bands at 2 k-points): 4.1 min on 16 vCPUs (Intel Xeon).", "Our DFT code, r²SCAN single point with independent-particle optics (8 atoms, 320 k-points, 45 bands, k·p interpolation between the k-points): 36 s on 4 vCPUs (Intel Xeon).", "Our DFT code, r²SCAN single point with independent-particle optics (8 atoms, 320 k-points, 1 k-point for the optics, 21 empty bands): 9 s on 4 vCPUs (Intel Xeon).", "Together these used 69 vCPU-minutes."]}}